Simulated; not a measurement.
{"formula": "BaHgS2", "space_group": "Pmc2_1", "property": "the band gap in LAK, TASK, mTASK or HLE17, semilocal stand-ins for a hybrid", "method": {"name": "a meta-GGA made for gaps, starting from the crystal as relaxed in r²SCAN+rVV10", "program": "VASP 6.6.1", "settings": {"functional": "HLE17"}, "run_in": "HLE17", "in_general": "Each meta-GGA is self-consistent on the ground state's structure and magnetic order, without spin–orbit coupling. In our tests against measured gaps, mean errors for s–p semiconductors and wide-gap insulators were: TASK +0.1 and −0.5 eV, mTASK +0.4 and +0.5, LAK −0.2 and −2.4, HLE17 −0.3 and −1.7, and r²SCAN −0.6 and −2.5. All were low for oxides with empty d shells, and TASK averaged −0.7 in oxides and fluorides. VASP gives the levels, and our own scripts find the band edges. Any check in GPAW calls Libxc through a wrapper of our own for LAK and HLE17, and makes some of its PAW files afresh.", "caveats": ["HLE17's authors scaled its exchange and correlation empirically, partly to match semiconductors' measured band gaps, and this crystal may have been among those used."]}, "values": {"band_gap_in_HLE17_in_eV": 1.6, "excess_of_the_least_direct_gap_over_the_band_gap_in_HLE17_in_eV": 0.03}, "structure": {"cell": {"a": 4.218, "b": 14.363, "c": 7.337}, "sites": [["Ba", "2a", 0, 0.1015, 0], ["Ba", "2a", 0, 0.3911, 0.3221], ["Hg", "2b", 0.5, 0.142, 0.5035], ["Hg", "2b", 0.5, 0.3523, 0.8395], ["S", "2a", 0, 0.2234, 0.6155], ["S", "2b", 0.5, 0.0159, 0.2745], ["S", "2b", 0.5, 0.262, 0.1067], ["S", "2b", 0.5, 0.4688, 0.6142]], "relaxed_in": "r²SCAN+rVV10", "starting_structure": "a measured one from the Crystallography Open Database"}, "notes_on_the_results": {"notes": ["Band gap in HLE17, by VASP, on the structure that r²SCAN+rVV10 gave: 1.60 eV, indirect, from a point near k = (0.05, 0, 0) to the zone-boundary point k = (0, 0.5, 0). At their nearest, the two edges' k-points lie 0.23 Å⁻¹ apart. The least direct gap is 1.64 eV, at the zone-boundary point k = (0, 0.5, 0). Here k is in the reciprocal axes of the conventional cell.", "Band gap in r²SCAN+rVV10 itself, by our DFT code in the ground state: 1.44 eV, indirect, from a point near k = (0.05, 0, 0) to the zone-boundary point k = (0, 0.5, 0)."]}, "run_times": {"this_calculation": ["VASP, HLE17 ground state and band-edge search (16 atoms, 24 k-points): 12 min on 16 vCPUs (Intel Xeon)."]}}